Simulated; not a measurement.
{"material": "amorphous Hf₉₃La₇ oxynitride with 35% N", "nominal_atomic_percent": {"Hf": 34.8, "La": 2.62, "N": 21.9, "O": 40.68}, "how_its_cells_were_made": "The learned potential PET-MAD-S 1.6 cooled 6 melts of about 102 atoms (starting temperature 4300 to 4500 K) at 95 to 300 K/ps, with its pressure corrected to DFT's, to 45% of their starting temperature, and then to 300 K in a few ps. VASP, in r²SCAN+rVV10 without spin, then relaxed each glass's atoms and volume at 0 K. Springs kept the hot anions from pairing. So fast a quench leaves more disorder than a real glass has, and the composition may really crystallise or unmix.", "cell": "Number 2 of 6. One cell's values scatter about the glass's.", "atoms_in_the_cell": {"Hf": 36, "La": 2, "N": 22, "O": 42}, "structure": {"method": "A learned potential's quench, last relaxed in r²SCAN+rVV10 by our DFT code.", "cubic_cell_side_angstrom": 10.954, "positions_angstrom": {"Hf": [[4.67, 0.53, 7.84], [10.19, 7.05, 5.31], [4.54, 2.99, 2.34], [7.23, 8.71, 3.68], [10.31, 6.42, 2.37], [10.43, 2.86, 5.3], [10.73, 1.99, 10.17], [2.08, 9.05, 7.66], [5.52, 10.95, 1.16], [3.89, 8.7, 4.95], [4.52, 8.04, 1.7], [2.03, 1.13, 2.5], [1.72, 4.02, 0.82], [5.41, 3.69, 5.67], [5.18, 4.9, 10.57], [2.57, 0.28, 10.56], [1.55, 8.54, 2.54], [10.57, 10.76, 7.93], [2.61, 1.13, 5.52], [7.2, 5.64, 3.0], [10.19, 9.99, 1.18], [3.68, 6.28, 7.56], [1.2, 7.37, 10.4], [8.71, 5.18, 10.45], [7.68, 2.92, 8.66], [7.95, 0.76, 6.38], [4.8, 8.55, 9.58], [6.84, 8.61, 6.87], [9.34, 8.07, 8.75], [2.79, 3.39, 7.83], [7.74, 10.69, 9.55], [8.28, 4.97, 6.46], [0.2, 4.74, 8.69], [7.72, 7.93, 0.65], [5.49, 0.39, 4.31], [0.24, 10.25, 4.93]], "La": [[2.31, 5.12, 4.41], [8.2, 2.51, 1.68]], "N": [[8.99, 9.31, 10.42], [0.38, 8.71, 8.73], [10.23, 3.84, 10.83], [0.95, 2.91, 8.68], [10.9, 7.89, 1.14], [5.32, 9.7, 2.91], [10.29, 4.98, 5.84], [0.63, 7.14, 3.9], [8.66, 7.02, 3.97], [3.85, 4.77, 6.3], [3.81, 4.12, 0.79], [7.26, 10.14, 5.23], [1.43, 10.39, 1.32], [2.83, 7.71, 6.3], [3.7, 1.28, 3.77], [8.5, 5.92, 1.39], [4.3, 10.54, 5.98], [1.41, 10.8, 6.75], [9.16, 1.26, 8.87], [7.07, 3.92, 10.3], [8.5, 9.82, 7.73], [6.32, 7.28, 2.32]], "O": [[1.51, 1.98, 0.48], [5.82, 7.94, 5.22], [9.02, 4.52, 8.39], [0.87, 1.21, 4.19], [6.36, 4.05, 2.05], [8.3, 7.08, 6.98], [8.71, 2.82, 6.43], [1.79, 5.35, 7.7], [6.59, 4.05, 7.36], [3.99, 9.71, 0.29], [6.3, 9.24, 0.03], [9.96, 0.69, 5.97], [3.86, 1.17, 1.09], [6.84, 0.95, 10.92], [6.47, 1.83, 5.34], [10.53, 8.84, 6.18], [5.07, 6.92, 10.87], [2.15, 9.79, 4.16], [4.1, 4.67, 8.96], [6.14, 1.41, 2.55], [9.77, 0.96, 0.83], [4.5, 4.19, 3.91], [7.8, 7.0, 9.8], [5.4, 7.44, 7.95], [6.98, 4.83, 4.92], [1.65, 2.96, 5.9], [8.24, 9.4, 2.04], [10.31, 6.46, 9.63], [0.77, 5.08, 2.2], [0.8, 0.22, 9.56], [2.56, 7.64, 0.98], [1.52, 5.42, 10.31], [3.52, 1.66, 9.1], [4.07, 2.16, 6.66], [9.52, 2.96, 3.61], [2.93, 7.64, 9.15], [10.54, 9.72, 3.17], [3.45, 10.09, 8.83], [6.61, 1.25, 7.99], [3.42, 7.54, 3.31], [6.0, 9.85, 8.47], [2.32, 3.16, 2.65]]}}, "density": {"method": "The volume that VASP's r²SCAN+rVV10 gave after the learned potential's quench.", "known_error": "It was 4% from the measured density (root mean square) in 45 oxide glasses and dense films.", "g_per_cm3": 9.71}, "thermal_conductivity": {"method": "Calculated by the harmonic theory of Allen and Feldman, in r²SCAN+rVV10 without spin, by our plane-wave PAW DFT code. That relaxed the cell's atoms again at its volume, to 0.003 eV/Å, and found its force constants by perturbation theory, at 500 eV and Γ. They were interpolated to 4×4×4 wavevectors, with the long-ranged forces of the Born charges. A mode's diffusivity sums its couplings to the others by the heat flux, and we gave that sum's delta function a Gaussian's standard deviation of 1.1 meV, which is four spacings of the lower half of the modes. The modes have Bose–Einstein statistics, and the structure is frozen at every temperature. Anharmonicity, the long free paths of sound waves, any electrons' heat and a film's interfaces are left out.", "known_error": "It usually reads low, and it failed its check on films. For about 55 bulk oxide glasses at room temperature, it gave a median 0.8 of the measured value, and 0.65 to 1.1 for eight in ten. About a quarter of those were measured as diffusivities, which we multiplied by our own heat capacities. For 19 oxide and nitride films the median was 0.8 too, but that range was 0.5 to 1.6, and it predicted the changes between one laboratory's films no better than assuming none. In–Zn and In–Ga–Zn oxides read 0.45 to 0.75, and no oxide of Hf or Zr could be checked. Other temperatures are nearly unchecked, and the cold values can be much lower still, as Si₃N₄'s was at 100 K.", "at_300_k_w_per_m_k": 0.817, "along_x_y_and_z_at_300_k_w_per_m_k": [0.835, 0.779, 0.836], "by_temperature_w_per_m_k": {"100 K": 0.417, "150 K": 0.562, "200 K": 0.674, "250 K": 0.757, "300 K": 0.817, "400 K": 0.892, "500 K": 0.935, "600 K": 0.96}}, "dielectric_response": {"method": "Perturbation theory in r²SCAN+rVV10 by our DFT code, on a shifted 2×2×2 mesh, with the ions' part from the harmonic modes at Γ. One soft mode can dominate that part in a cell.", "known_error": "These weren't themselves checked against measurements. In 356 oxide cells both constants were a median 2% above those of a method in VASP, whose static constant erred by about 25% against measured oxides. That one was 1.6 to 1.8 times too high for five of nine films with much La or Zr, and only 0.4 to 0.6 of the four highest measured constants, those of Nb₂O₅, SrTa₂O₆, LaLuO₃ and a bismuth borate.", "electronic_dielectric_constant": 5.52, "static_dielectric_constant": 25.6, "mean_born_charges_e": {"Hf": 4.88, "La": 4.48, "N": -3.27, "O": -2.69}}, "notes_on_the_results": {"remarks": ["2 of the 6 melts showed Bragg peaks at first, and ended amorphous only when cooled again, faster."]}, "run_times": ["r²SCAN+rVV10 relaxation, perturbation theory with a field and Allen–Feldman sums in our DFT code (102 atoms): 1,023 s on 16 vCPUs (AMD EPYC)."]}